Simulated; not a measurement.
{"formula": "VPd6Au5", "space_group": "Immm", "property": "Mössbauer parameters", "of": {"nucleus": "197Au"}, "method": {"name": "r²SCAN", "program": "dft", "known_error": "Those of linear gold(I) were 11 to 38% too small, and those of square-planar gold(III) up to 1.9 mm/s off, most of all where the measured one is near zero. These runs use the DFT code's usual PAW data, as the ground state did."}, "notes": ["The hyperfine field rests on the calculated magnetic order, leaves out its orbital and dipolar parts, which can be as large, and isn't given as a value. It has hardly been tested at this nucleus, and may be several times off.", "Spin–orbit coupling is left out, which can move the gradients at and beside Au. In our tests it moved some heavy elements' by next to nothing, and Bi's in Bi₂Se₃ by over half.", "The gradients are those of the magnetic state, whose order, uneven filling of the orbitals or slight distortion can give a site a gradient or an asymmetry that the structure's symmetry forbids.", "Where the asymmetry is near 1, the signs and Vzz's axis say little.", "The remaining notes are on the crystal's structure and ground state.", "r²SCAN can give a metal moments that are too large, or that the real one lacks, and can choose the wrong order."], "caution": "Some of these results are doubtful; see the notes after them.", "structure": {"cell": {"a": 4.052, "b": 7.758, "c": 12.126}, "sites": [["V", "2a", 0, 0, 0], ["Pd", "4h", 0, 0.2574, 0.5], ["Pd", "8l", 0, 0.2452, 0.1637], ["Au", "2d", 0.5, 0, 0.5], ["Au", "4i", 0, 0, 0.3337], ["Au", "4j", 0.5, 0, 0.1639]], "relaxed_in": "r²SCAN", "starting_structure": "a guess, made by putting other elements into another crystal's structure, and relaxing or resizing it with learned potentials"}, "values": {"sites": {"Au1": {"isomer_shift_mm_per_s": null, "quadrupole_splitting_mm_per_s": -0.23, "Vzz_1e21_V_per_m2": -2.13, "asymmetry": 0.0, "Vzz_axis": "along c", "contact_hyperfine_field_T": null}, "Au2": {"isomer_shift_mm_per_s": null, "quadrupole_splitting_mm_per_s": 0.13, "Vzz_1e21_V_per_m2": 1.12, "asymmetry": 0.87, "Vzz_axis": "along c", "contact_hyperfine_field_T": null}, "Au3": {"isomer_shift_mm_per_s": null, "quadrupole_splitting_mm_per_s": -0.78, "Vzz_1e21_V_per_m2": -7.11, "asymmetry": 0.46, "Vzz_axis": "along b", "contact_hyperfine_field_T": null}}}, "ground_state": {"method": "r²SCAN", "program": "dft", "energy_above_hull_meV_per_atom": 0, "magnetic_order": "antiferromagnetic", "kind_of_order_is_decided_in_this_method": false}, "notes_on_the_results": {"notes": ["The parameters are for atoms at rest. Velocities are for the γ ray of 77.3 keV. The splitting has the sign of eQVzz, for the ground level's tabulated quadrupole moment Q of +547 mb (Stone, IAEA, INDC(NDS)-0833, 2021). A site's number counts its element's sites in the structure's order.", "At Au1 the isomer shift comes out as +0.64 mm/s.", "At Au1, a coarser mesh of k-points changes the quadrupole splitting by 0.02 mm/s.", "At Au1 the calculation gives a contact hyperfine field of zero.", "At Au2 the isomer shift comes out as +0.57 mm/s.", "At Au2, a coarser mesh of k-points changes the quadrupole splitting by 0.01 mm/s.", "At Au2 the calculation gives a contact hyperfine field of size 8.9 T.", "At Au3 the isomer shift comes out as +1.86 mm/s.", "At Au3 the calculation gives a contact hyperfine field of size 27.0 T.", "By Löwdin's projections in the DFT code, Au1's d orbitals hold 9.74 electrons, and dxy + dx²−y² − (dxz + dyz)/2 − dz² is +0.01, with z along the axis of Vzz; Au2's d orbitals hold 9.73 electrons, and dxy + dx²−y² − (dxz + dyz)/2 − dz² is +0.01, with z along the axis of Vzz; Au3's d orbitals hold 9.69 electrons, and dxy + dx²−y² − (dxz + dyz)/2 − dz² is −0.03, with z along the axis of Vzz. These counts move charge from anions to cations, so they compare only between sites with like neighbours, and to about 0.03 electron. A positive imbalance makes Vzz more positive, but uneven p orbitals, which aren't counted, often outweigh it.", "The isomer shift is against a source in Pt, from the density at the nucleus by a straight line that is fitted to the measured shifts of 12 sites. It misses those by nearly a fifth of their range, so the shift isn't given as a value.", "The remaining notes are on the crystal's structure and ground state.", "The magnetic order is undecided, since the states that were compared may fill their orbitals differently."]}, "run_times": {"this_property": ["r²SCAN single point with electric field gradients (24 atoms, 540 k-points, spin-polarised): 13 min on 16 vCPUs (Intel Xeon).", "r²SCAN single point with electric field gradients on a coarser k-mesh as a check (24 atoms, 240 k-points, spin-polarised): 3.7 min on 16 vCPUs (Intel Xeon).", "r²SCAN single point, with its SCF unconverged (24 atoms, 240 k-points, spin-polarised): 7.9 min on 16 vCPUs (AMD EPYC).", "r²SCAN single point (24 atoms, 240 k-points, spin-polarised): 10 min on 32 vCPUs (AMD EPYC).", "Together these used 12 vCPU-hours."]}}